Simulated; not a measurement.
{"formula": "Hf4Ta2C3As3", "space_group": "C2/c", "property": "electric field gradients and quadrupole couplings", "method": {"name": "r²SCAN", "program": "dft", "known_error": "In our tests on 74 crystals, 83 quadrupole couplings of various elements lay typically 10% from the measured ones, and within 25% four times in five, though small ones can be far off."}, "notes": ["The gradients are for atoms at rest. Vzz is the tensor's principal value of largest size. A coupling is the size of eQVzz/h, for the isotope's tabulated quadrupole moment Q (Stone, IAEA, INDC(NDS)-0833, 2021). A site's number counts its element's sites in the structure's order.", "Spin–orbit coupling is left out, which can move the gradients at and beside Hf and Ta. In our tests it moved some heavy elements' by next to nothing, and Bi's in Bi₂Se₃ by over half."], "structure": {"cell": {"a": 10.171, "b": 5.879, "c": 12.639, "beta": 105.53}, "sites": [["Hf", "8f", 0.117, 0.0808, 0.1008], ["Hf", "8f", 0.2151, 0.0846, 0.3992], ["Ta", "8f", 0.0536, 0.4156, 0.9077], ["C", "4c", 0.25, 0.25, 0], ["C", "8f", 0.0825, 0.2525, 0.5], ["As", "4e", 0, 0.9047, 0.25], ["As", "8f", 0.1607, 0.4225, 0.2496]], "relaxed_in": "r²SCAN", "starting_structure": "a calculated one from the Open Quantum Materials Database"}, "values": {"sites": {"Hf1": {"Vzz_1e21_V_per_m2": -3.76, "asymmetry": 0.73, "isotope": "177Hf", "quadrupole_coupling_size_MHz": 306, "highest_NQR_line_MHz": 61.9}, "Hf2": {"Vzz_1e21_V_per_m2": -3.65, "asymmetry": 0.55, "isotope": "177Hf", "quadrupole_coupling_size_MHz": 297, "highest_NQR_line_MHz": 61.7}, "Ta": {"Vzz_1e21_V_per_m2": 5.24, "asymmetry": 0.44, "isotope": "181Ta", "quadrupole_coupling_size_MHz": 402, "highest_NQR_line_MHz": 84.4}, "C1": {"Vzz_1e21_V_per_m2": 0.18, "asymmetry": 0.25}, "C2": {"Vzz_1e21_V_per_m2": 0.16, "asymmetry": 0.45}, "As1": {"Vzz_1e21_V_per_m2": 3.79, "asymmetry": 0.57, "Vzz_axis": "along b", "isotope": "75As", "quadrupole_coupling_size_MHz": 28.5, "highest_NQR_line_MHz": 15.0}, "As2": {"Vzz_1e21_V_per_m2": 3.9, "asymmetry": 0.45, "Vzz_axis": "at 45° to its shortest bond (to Ta)", "isotope": "75As", "quadrupole_coupling_size_MHz": 29.3, "highest_NQR_line_MHz": 15.1}}}, "ground_state": {"method": "r²SCAN", "program": "dft", "energy_above_hull_meV_per_atom": 14, "magnetic_order": "none"}, "notes_on_the_results": {"notes": ["By Löwdin's projections, As1's p orbital along the axis of Vzz holds 1.23 electrons, and the two across it 1.29 each on average; As2's p orbital along the axis of Vzz holds 1.23 electrons, and the two across it 1.29 each on average. These counts move charge from anions to cations, so they compare only between sites with like neighbours, and to about 0.03 electron. In our tests an imbalance of under 0.2 electron followed the gradient poorly.", "At Hf1, Hf2, Ta, C1 and C2, a coarser mesh of k-points may change the gradient by up to a quarter, or by 0.04 × 10²¹ V/m² where it is small."]}, "run_times": {"this_property": ["r²SCAN single point with electric field gradients, 2 runs (24 atoms): 53 s (288 k-points) and 1.9 min (605 k-points) on 16 vCPUs (Intel Xeon).", "r²SCAN single point (24 atoms, 288 k-points): 56 s on 16 vCPUs (AMD EPYC).", "Together these used 60 vCPU-minutes."]}}